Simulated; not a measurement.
{"formula": "Bi3O4F", "space_group": "P2/c", "property": "quasiparticle band gap", "method": {"name": "G₀W₀ from r²SCAN, without phonons or spin–orbit coupling, but for the values that name the coupling", "program": "dft", "known_error": "In our tests on nine simple compounds of Tl, Pb or Bi, G₀W₀ from r²SCAN was 0.3 eV too wide on average with spin–orbit coupling."}, "notes": ["For the gap with spin–orbit coupling, each band edge is moved as the coupling moves it in r²SCAN.", "Excitons absorb light below this gap: by some tens of meV in a covalent semiconductor, by up to several tenths of an eV in an oxide, and by 1 to 4 eV where molecular ions or separate groups, such as NO₂⁻ or VO₄³⁻, hold them.", "The DFT code gives the quasiparticle levels, and our own scripts extrapolate them in plane waves and k-points and interpolate them onto a denser mesh of k-points.", "Coordinates of k are in the reciprocal axes of the conventional cell."], "caution": "The crystal's structure or ground state is in some doubt; see the notes after the results.", "values": {"band_gap_eV": 3.86, "gap_type": "indirect", "valence_top_at": "zone-boundary point k = (0.5, 0.5, 0)", "conduction_bottom_at": "zone-boundary point k = (0.5, 0, 0)", "least_direct_gap_eV": 4.1, "least_direct_gap_at": "near k = (0.5, 0.06, 0)", "numerical_error_eV": 0.1, "quasiparticle_weight_at_valence_top": 0.77, "quasiparticle_weight_at_conduction_bottom": 0.82, "gap_between_the_same_states_in_r²SCAN_eV": 2.73, "gap_between_the_same_states_with_bare_exchange_eV": 9.6, "band_gap_with_spin_orbit_eV": 3.69, "least_direct_gap_with_spin_orbit_eV": 3.93}, "structure": {"cell": {"a": 9.195, "b": 5.624, "c": 5.659, "beta": 98.47}, "sites": [["Bi", "2e", 0, 0.2003, 0.25], ["Bi", "4g", 0.3105, 0.2906, 0.8671], ["O", "4g", 0.1305, 0.082, 0.949], ["O", "4g", 0.2134, 0.4336, 0.534], ["F", "2f", 0.5, 0.3896, 0.25]], "relaxed_in": "r²SCAN", "starting_structure": "a calculated one from the Materials Project"}, "ground_state": {"method": "r²SCAN", "program": "dft", "energy_above_hull_meV_per_atom": 14, "band_gap_eV": 2.73, "band_gap_with_spin_orbit_eV": 2.56, "magnetic_order": "none"}, "notes_on_the_results": {"notes": ["On 18 k-points, with the screening and the empty bands cut off at 100 eV, G₀W₀'s gap is an unconverged 3.44 eV. Extrapolating the mesh, from 12 and 18 points, changes that by +0.01 eV. Extrapolating the basis, by runs with harder PAW files and cutoffs of up to 260 eV on a coarser mesh, and by a remainder that is fitted to higher cutoffs in small cells, changes it by +0.40 eV. An edge lies between the mesh's points, where the correction is interpolated. The numerical error is about ±0.10 eV, mostly from the basis.", "The remaining notes are on the crystal's structure and ground state.", "Learned potentials relaxed some other structures of this formula and put them higher, and DFT didn't calculate them, so one may still be lower."]}, "run_times": {"this_property": ["G₀W₀@r²SCAN quasiparticle energies with their ground state, 4 runs (16 atoms): from 11 s (2 k-points, 733 bands, 100 eV screening cutoff) to 70 s (2 k-points, 1,493 bands, 165 eV screening cutoff) on 4 vCPUs (Intel Xeon), summing to 2.8 min.", "G₀W₀@r²SCAN quasiparticle energies with their ground state, 2 runs (16 atoms): 26 s (18 k-points, 733 bands, 100 eV screening cutoff) and 58 s (2 k-points, 2,855 bands, 260 eV screening cutoff) on 16 vCPUs (Intel Xeon).", "r²SCAN single point with band energies, 2 runs (16 atoms, 36 k-points): 20 s (bands at 1 k-point) and 23 s (bands at 9 k-points) on 4 vCPUs (Intel Xeon).", "r²SCAN+SOC single point with band energies (16 atoms, 36 k-points, with a search for the band edges over many further k-points): 19 s on 16 vCPUs (Intel Xeon).", "Together these used 42 vCPU-minutes."]}}